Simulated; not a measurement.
{"formula": "CsAt2F", "space_group": "P4/mmm", "property": "spin–orbit splittings at the band edges", "method": {"name": "r²SCAN with spin–orbit coupling", "program": "dft", "known_error": "In our tests on 11 semiconductors with no atom heavier than tellurium, r²SCAN's split-off energies were typically 5% under the measured ones (in Carrier and Wei, arXiv:cond-mat/0403409), while its gaps are usually too narrow, and its spin splittings have had only one test against measurement (Sakano et al., arXiv:1205.3005)."}, "notes": ["The bands, and so the gap, were made self-consistent with spin–orbit coupling, with no atom moved.", "The crystal has an inversion, which with time reversal keeps every level twofold, so no band's spins are split.", "The remaining notes are on the crystal's structure and ground state.", "Nearly all the compounds of At from which the hull is built are copies of like elements' compounds, so a missing competing phase is likelier than usual.", "Spin–orbit coupling, left out unless a result names it, is strong in At. In our r²SCAN tests it raised four astatides' formation energies by 0.2 eV per At atom, lowered KAtF₄'s by as much, and narrowed the astatides' gaps by up to 0.9 eV.", "The ground state's two gaps alone don't show whether spin–orbit coupling has inverted the bands.", "With spin–orbit coupling a gap in r²SCAN+rVV10 is usually too narrow, unless the bands are inverted, so it needn't be nearer the real one than the gap without."], "caution": "Some of these results are doubtful; see the notes after them.", "values": {"r²SCAN_gap_without_the_coupling_eV": 0.94, "r²SCAN_gap_with_the_coupling_eV": 0.48, "valence_top_at": "Z", "conduction_bottom_at": "Z", "valence_spin_splitting_meV": 0, "valence_spin_splitting_coefficient_α_eV_Å": 0, "conduction_spin_splitting_meV": 0, "conduction_spin_splitting_coefficient_α_eV_Å": 0}, "structure": {"cell": {"a": 4.387, "c": 8.178}, "sites": [["Cs", "1a", 0, 0, 0], ["At", "2h", 0.5, 0.5, 0.3217], ["F", "1c", 0.5, 0.5, 0]], "relaxed_in": "r²SCAN+rVV10", "starting_structure": "a guess, made by putting other elements into another crystal's structure, with its cell estimated from like compounds, by learned potentials and a fit to DFT's volumes"}, "ground_state": {"method": "r²SCAN+rVV10", "program": "dft", "energy_above_hull_meV_per_atom": 30, "magnetic_order": "none"}, "notes_on_the_results": {"notes": ["In so narrow a gap the coupling may have inverted the bands, which this calculation doesn't check.", "Without the coupling, neither edge is a threefold level that lies clear of the other bands, so no split-off energy is given.", "The remaining notes are on the crystal's structure and ground state.", "At its size, the gap in r²SCAN+rVV10 is typically 20 to 40% too narrow, by our tests, and can be under half the real one."]}, "run_times": {"this_property": ["r²SCAN single point, 2 runs (4 atoms): 7 s (64 k-points) and 13 s (294 k-points) on 4 vCPUs (Intel Xeon).", "r²SCAN single point with band energies, 2 runs (4 atoms, 64 k-points): 9 s (bands at 28 k-points) and 10 s (bands at 65 k-points) on 4 vCPUs (Intel Xeon).", "r²SCAN+SOC single point with band energies (4 atoms, 64 k-points, with a search for the band edges over many further k-points): 35 s on 16 vCPUs (Intel Xeon).", "Together these used 12 vCPU-minutes."]}}